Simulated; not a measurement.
{"formula": "VRh6Pt", "space_group": "P4/mmm", "property": "Bader charges", "method": {"name": "r²SCAN, with Bader's analysis of the density", "program": "our DFT code", "known_error": "In our tests on over 100 crystals, our DFT code's and VASP's mean charges of an element differed by 0.01 e in the median, and by about 0.3 e at most, in perchlorates, where our DFT code's match a calculation with all the electrons."}, "notes": ["A Bader charge is not an oxidation state: in a salt it's usually smaller, and in an alloy it also counts how the atoms share the space.", "Our own script averages the atoms' charges, and gives any maximum of the density on a bond between two like atoms of a non-metal or metalloid to those atoms.", "Electrons between the atoms, as in an electride, count as an atom's unless the density has a maximum there.", "The values leave out spin–orbit coupling."], "values": {"mean_charges_e": {"V": 1.29, "Rh": -0.16, "Pt": -0.33}, "mean_basin_volumes_Å3": {"V": 9.1, "Rh": 14.2, "Pt": 15.8}}, "structure": {"cell": {"a": 5.4, "c": 3.783}, "sites": [["V", "1a", 0, 0, 0], ["Rh", "2f", 0, 0.5, 0], ["Rh", "4k", 0.2437, 0.2437, 0.5], ["Pt", "1c", 0.5, 0.5, 0]], "relaxed_in": "r²SCAN", "starting_structure": "a calculated one from the Alexandria database"}, "ground_state": {"method": "r²SCAN", "program": "our DFT code", "energy_above_hull_meV_per_atom": 41, "magnetic_order": "none"}, "run_times": {"this_property": ["Our DFT code, r²SCAN single point with Bader charges (8 atoms, 784 k-points): 22 s on 4 vCPUs (AMD EPYC)."]}}